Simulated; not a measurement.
{"formula": "GaAl3As4", "space_group": "P-43m", "property": "point defect", "of": {"defect": "Al on Ga's site"}, "method": {"name": "HSE06 supercell at one k-point, with the atoms held where r²SCAN left them after a search in PBEsol, and corrected for its size", "program": "VASP 6.6.1, with our DFT code for the band gap and the permittivities, and pydefect 0.10.1 for the correction", "known_error": "This sort of defect wasn't checked systematically, but donors' levels deeper than 0.1 eV were 0.3 eV from measured ones on average, and anion vacancies' 0.5 eV."}, "notes": ["Charges from +2 to −2 were calculated, in a supercell of 48 atoms whose images lie 9.8 Å apart. There, at one mean-value k-point, away from Γ, VASP relaxed twelve defect structures with PBEsol, and then, with r²SCAN, the best at each charge that the defect held. A relaxation stops, often at its first step in the second functional, once it is predicted to gain under 4 meV more in the first or 8 meV in the second, and that gain is counted. One that runs out of steps may have up to 50 meV left. The size correction (after Kumagai and Oba) uses a static permittivity of 11.0.", "VASP then ran HSE06 on one of the defect's structures and on the perfect cell, with the atoms held. Those are the states that were stable in r²SCAN or might become so, and the hybrid hasn't tested any other charge. The valence-band top is the perfect cell's highest level, moved by r²SCAN's step from its k-point to the true top, and the gap of 1.9 eV is HSE06's by our DFT code.", "An electron that might trap itself beside it wasn't sought. Only the nearest neighbours are listed, so longer bonds may be left out.", "The remaining notes are on the crystal's structure and ground state.", "The gap in r²SCAN is typically 20 to 30% too narrow, by our tests."], "structure": {"cell": {"a": 5.677}, "sites": [["Ga", "1a", 0, 0, 0], ["Al", "3c", 0, 0.5, 0.5], ["As", "4e", 0.2504, 0.2504, 0.2504]], "relaxed_in": "r²SCAN", "starting_structure": "an ordered model of a disordered alloy, made by putting other elements into a structure from the Materials Project or the Crystallography Open Database and relaxing it with the learned potential PET-OMat"}, "values": {"host_band_gap_eV": 1.9, "stable_charges": [0], "transition_levels": []}, "ground_state": {"method": "r²SCAN", "program": "our DFT code", "energy_above_hull_meV_per_atom": 3, "magnetic_order": "none"}, "notes_on_the_results": {"notes": ["The defect is neutral at every Fermi level, with no level found in the gap. No positive state was found to be stable in the gap. No negative state was found to be stable in the gap.", "Counting from the valence-band top, the study from r²SCAN's energies, in the same gap, has no level in the gap.", "At a charge of 0, it has 4 As at 2.46 Å, where Ga had 4 As at 2.46 Å."]}, "run_times": {"this_property": ["Our DFT code, r²SCAN single point (8 atoms, 54 k-points): 6 s on 4 vCPUs (AMD EPYC).", "Our DFT code, HSE06 single point with band energies (8 atoms, 54 k-points, bands at 1 k-point): 14 s on 16 vCPUs (AMD EPYC).", "Our DFT code, r²SCAN single point with band energies (8 atoms, 5×5×5 k-mesh, bands at 4 k-points): 4 s on 4 vCPUs (AMD EPYC).", "Our DFT code, r²SCAN DFPT Γ-point phonons, permittivity and Born charges with their ground state (8 atoms, 5×5×5 k-mesh, 5×5×5 k-mesh for the density and further k-points of its own for the field's response): 24 s on 16 vCPUs (AMD EPYC).", "pydefect, finite-size charge corrections, 11 runs: 2 to 3 s each on 4 vCPUs (AMD EPYC), summing to 24 s.", "Its runs, timed or not, include those on the perfect crystal, and the semilocal search for the defect's structures."]}}